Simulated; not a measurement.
{"formula": "MnTi3Sn2(PO4)6", "space_group": "R3", "property": "relaxed structure and formation energy", "method": {"name": "r²SCAN+U (U = 1.7 eV on Mn and 1.4 eV on Ti)", "program": "dft", "known_error": "On oxides and halides with a U in our tests, it missed measured formation enthalpies by 0.03 eV per atom and volumes by 1% on average. Its competing phases and elements may have used any of our builds. Put on one zero, their energies agreed within 0.13 meV per atom in nine of ten, but about one magnetic run in fifty ended in another state."}, "notes": ["The values with spin–orbit coupling rest on a further run, with no atom moved and the spins started along c. All the others leave it out.", "The hull is built from a list of measured and predicted phases of these elements, in the same method. Most of those were relaxed by a learned potential and then loosely by DFT, which in a few left the potential's cell as it was.", "The energies of the metals with a U, and of O₂, F₂ and Cl₂, each have a shift that is fitted to measured formation enthalpies.", "A label such as Ti1 counts that element's sites, in the structure's order.", "The formation energy is relative to Mn's fitted energy, Ti's fitted energy, grey Sn, black P (measured enthalpies usually start from red P or else from white P, which lies higher) and O₂'s fitted energy.", "Our list of phases has no other structure of this formula, so none was compared.", "The relaxed crystal is itself among the listed phases, one from the Materials Project.", "In our tests on oxides, the gap in r²SCAN with a U missed measured ones by 0.5 eV on average, and was about as often too wide as too narrow.", "r²SCAN+U can choose the wrong magnetic order, or give one to a crystal that really has none."], "caution": "Some of these results are doubtful; see the notes after them.", "structure": {"cell": {"a": 8.36, "c": 23.463}, "sites": [["Mn", "3a", 0, 0, 0.0083], ["Ti", "3a", 0, 0, 0.1926], ["Ti", "3a", 0, 0, 0.4962], ["Ti", "3a", 0, 0, 0.7016], ["Sn", "3a", 0, 0, 0.3315], ["Sn", "3a", 0, 0, 0.8734], ["P", "9b", 0.0041, 0.2966, 0.0981], ["P", "9b", 0.0544, 0.6747, 0.2652], ["O", "9b", -0.0208, 0.8021, 0.5439], ["O", "9b", -0.0097, 0.8204, 0.2594], ["O", "9b", 0.0624, 0.2111, 0.7479], ["O", "9b", 0.0936, 0.2479, 0.0509], ["O", "9b", 0.1283, 0.4972, 0.1167], ["O", "9b", 0.1747, 0.7232, 0.3182], ["O", "9b", 0.1613, 0.462, 0.8191], ["O", "9b", 0.1853, 0.7327, 0.6037]], "relaxed_in": "r²SCAN+U (U = 1.7 eV on Mn and 1.4 eV on Ti)", "before_relaxation": {"source": "a calculated one from the Materials Project", "space_group": "R3", "cell": {"a": 8.62, "c": 23.02}, "sites": [["Mn", "3a", 0, 0, 0], ["Ti", "3a", 0, 0, 0.1936], ["Ti", "3a", 0, 0, 0.4961], ["Ti", "3a", 0, 0, 0.7036], ["Sn", "3a", 0, 0, 0.3364], ["Sn", "3a", 0, 0, 0.8638], ["P", "9b", 0.0018, 0.2919, 0.0971], ["P", "9b", 0.0521, 0.6723, 0.2655], ["O", "9b", 0.0019, 0.8168, 0.5439], ["O", "9b", 0.0306, 0.8426, 0.2604], ["O", "9b", 0.0359, 0.195, 0.7561], ["O", "9b", 0.0541, 0.228, 0.0436], ["O", "9b", 0.1528, 0.4829, 0.1125], ["O", "9b", 0.159, 0.693, 0.3214], ["O", "9b", 0.1641, 0.4674, 0.819], ["O", "9b", 0.1652, 0.6968, 0.6008]]}}, "values": {"formation_energy_eV_per_atom": -2.612, "energy_above_hull_meV_per_atom": 5, "band_gap_eV": 1.89, "gap_is_direct": true, "least_direct_gap_eV": 1.89, "density_g_per_cm3": 3.53, "volume_Å3_per_atom": 13.15, "magnetic_order": "ferromagnetic", "kind_of_order_is_decided_in_this_method": false, "net_moment_μB_per_formula_unit": 5.0, "formation_energy_with_spin_orbit_eV_per_atom": -2.61, "band_gap_with_spin_orbit_eV": 1.88, "dimensions_of_bonding": 3, "is_polar": true, "nearest_neighbours_Å": {"P–O": 1.5, "Ti–O": 1.85, "Mn–O": 2.07, "Sn–O": 2.18}, "neighbours": {"Mn": "6 O (3 at 2.07 and 3 at 2.31 Å) [MnO₆ octahedron, uneven bonds, angles 73 to 99°]", "Ti1": "6 O (3 at 1.85 and 3 at 2.14 Å) [TiO₆ octahedron, uneven bonds, angles 72 to 101°]", "Ti2": "6 O (3 at 1.92 and 3 at 1.93 Å) [TiO₆ octahedron]", "Ti3": "6 O (3 at 1.91 and 3 at 2.00 Å) [TiO₆ octahedron]", "Sn1": "3 O at 2.24 Å [SnO₃, with angles of 69°]", "Sn2": "3 O at 2.18 Å [SnO₃ trigonal pyramid]", "P1 and P2": "4 O at 1.50 to 1.58 Å", "O1, O3, O5, O6 and O7": "1 P at 1.51 to 1.58 Å and 1 Ti at 1.85 to 2.00 Å (P–O–Ti 147 to 156°)", "O2": "1 P at 1.56 Å, 1 Ti at 2.14 Å and 1 Sn at 2.24 Å", "O4": "1 P at 1.50 Å and 1 Mn at 2.07 Å (P–O–Mn 130°)", "O8": "1 P at 1.55 Å, 1 Sn at 2.18 Å and 1 Mn at 2.31 Å"}, "shortest_distances_of_other_pairs_Å": {"Mn–Sn": 3.16, "Ti–Sn": 3.26}, "lowest_mixture_of_other_formulas": [{"formula": "MnTi4(PO4)6", "space_group": "R-3", "share_of_atoms": 0.713, "formation_energy_eV_per_atom": -2.8, "structure_is_from": "the Materials Project"}, {"formula": "Sn3(PO4)2", "space_group": "P2_1/c", "share_of_atoms": 0.241, "formation_energy_eV_per_atom": -2.084, "structure_is_from": "the Materials Project"}, {"formula": "Mn2P2O7", "space_group": "C2/m", "share_of_atoms": 0.041, "formation_energy_eV_per_atom": -2.459}, {"formula": "TiO2", "space_group": "I4_1/amd", "share_of_atoms": 0.006, "formation_energy_eV_per_atom": -3.301, "structure_is_from": "the Materials Project"}], "energy_above_that_mixture_meV_per_atom": 5}, "notes_on_the_results": {"notes": ["DFT reaches this structure both by itself and after a learned potential has taken the relaxation's first steps. No distortion of lower symmetry was looked for, except any that an order of spins or orbitals brings, so the crystal may be unstable against one.", "Through its 6 O, Mn shares a face with 1 Sn, and corners with 6 P. Through its 6 O, Ti1 shares a face with 1 Sn, and corners with 6 P. Through their 6 O, Ti2 and Ti3 each share corners with 6 P. Through its 3 O, Sn1 shares a face with 1 Ti, and corners with 3 P. Through its 3 O, Sn2 shares a face with 1 Mn, and corners with 3 P. Through its 4 O, P1 shares corners with 1 Mn and 3 Ti. Through its 4 O, P2 shares corners with 1 Mn, 3 Ti and 2 Sn.", "The TiO₂ in the mixture lies 8 meV per atom below its usual form, which is in space group P4_2/mnm (COD 9001681).", "The magnetic order is undecided, since the lowest states are too close to rank with confidence. The spins lie 8.4 Å or more apart and hardly couple, so they would be paramagnetic at all but the lowest temperatures.", "Occupations of the d shells' natural orbitals, out of 1 for each spin, with U = 1.7 eV on Mn and 1.4 eV on Ti: Mn, majority 1.00 × 3, 0.99 × 2 and minority 0.08 × 2, 0.02 × 3; Ti1, 0.27 × 2, 0.17 × 2, 0.16 in both spins; Ti2, 0.27 × 2, 0.17, 0.16 × 2 in both spins; Ti3, 0.27 × 2, 0.17, 0.16 × 2 in both spins.", "The band gap is direct, at a point near k = (0.13, 0.2, 0.73). Both edges of the gap belong to the majority spin. The valence bands are as high at a point near k = (0, 0, 1.19), to within 0.01 eV. Here k is in the reciprocal axes of the conventional cell."]}, "run_times": {"relaxation_and_ground_state": ["The learned potential PET-OMat, first guess at the structure, which DFT may not use (36 atoms): 10 s on 4 vCPUs (Intel Xeon).", "r²SCAN+U single point, 7 runs (spin-polarised): from 21 s (36 atoms, 25 k-points) to 2.9 min (72 atoms, 16 k-points, light settings) on 4 vCPUs, summing to 11 min.", "r²SCAN+U single point, 3 runs (spin-polarised): from 11 s (36 atoms, 25 k-points, light settings) to 97 s (72 atoms, 64 k-points) on 16 vCPUs (AMD EPYC), summing to 2.5 min.", "r²SCAN+U relaxation, 2 runs (36 atoms, spin-polarised): 65 s (16 k-points, 11 steps) and 96 s (25 k-points, 9 steps) on 4 vCPUs.", "r²SCAN+U single point with band energies (36 atoms, 128 k-points, bands at 45 k-points, spin-polarised): 5 s on one H100 GPU.", "r²SCAN+U single point with band energies, 2 runs (36 atoms, spin-polarised): 25 s (16 k-points, bands at 16 k-points) and 46 s (128 k-points, bands at 37 k-points) on 16 vCPUs (AMD EPYC).", "r²SCAN+U+SOC single point with band energies (36 atoms, 16 k-points, bands at 16 k-points): 18 s on one H100 GPU.", "Together these used 1.9 vCPU-hours and 23 s of an H100."]}}